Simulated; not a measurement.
{"material": "amorphous La₀.₇Al₀.₃O₁.₅ on SiGe", "family": "amorphous insulators on silicon, germanium and other cubic channels", "design": {"channel": "SiGe", "host": "La", "guest": "Al", "share": 0.3, "nitrogen": 0}, "what": "one periodic stack of amorphous La₀.₇Al₀.₃O₁.₅ and SiGe(001), with two interfaces", "formula": "Al14La32Ge44O85Si44", "method": "A stack is periodic, with two abrupt interfaces on SiGe(001), and has no native oxide, interlayer, hydrogen or fixed charge. The insulator has just enough extra anions to take the electrons of the faces' cut bonds. The channel is an unstrained, ordered cell of eight atoms, and not a random alloy. The insulator was melted and quenched between the faces by the learned potential PET-MAD, with every mass set to 25 u, under restraints that keep the channel whole, its back bonds free of anions, the anions apart and the film unpolarised. Then r²SCAN relaxed it for up to about eight steps at one k-point, with the channel's inner planes held, and lined up the two sides by the potentials at their atoms. The insulator's edges are medians over 6 cells of the glass alone, which PET-MAD quenched and r²SCAN relaxed. They are from PBE0 with 1/ε∞ of exact exchange, in one snapshot of PET-MAD's zero-point and 300 K vibrations. The channel's edges are HSE06's at r²SCAN's lattice, with the valence edge raised as spin–orbit coupling raises r²SCAN's. The code is our DFT code, but for the channel's lattice and spin–orbit shift and the glass's ε∞, which are VASP's.", "check_against_measurements": {"summary": "This method failed its check, against internal photoemission from one group on 12 channels and photoemission from seven groups on silicon. Between channels, a change in the insulator's conduction edge over the channel's valence edge was 0.68 eV off (root mean square), where 0.5 was allowed and predicting no change gives 0.70. A change of insulator was 0.69 eV off for electrons, against 0.64, and 0.87 for holes, against 0.92. Without silica, both were about twice as far off as predicting no change. Against internal photoemission, the conduction edges of insulators other than silica lay 0.5 eV too low on silicon, on average, and 0.5 eV too high on germanium. Barriers for holes were 0.7 eV too high on average, and Al₂O₃'s and HfO₂'s on silicon 0.9 to 2.3 eV too high. Nine of the alloy channels weren't compared, SiGe among them. The channel's gap, which the barrier for electrons subtracts, is unchecked, as are the density, the permittivity and the bonds.", "properties": {}}, "caveats": ["The potential feels no long-range field, and it sets where the ions near the interface end up, and so the interface's dipole. Melting eight pairs again in r²SCAN moved their mean barriers by up to 0.7 eV, and the standard errors leave that out.", "A stack has a gap if r²SCAN gives it over 0.3 eV at its one k-point. The others are averaged in, and the mean is unsound if they are the majority.", "By our own rule, a cell is partly crystallised if its cations' strongest Bragg peak is over half a perfect crystal's. Glassy ones have 0.15 to 0.4 of it, and some lie between.", "The hybrid's gaps of these glasses can miss those of real films by about 2 eV either way. Silica's is 9.9 eV against a measured 8.9 (Afanas'ev and Stesmans, 2000)."], "this_stack": {"electron_barrier_ev": 2.271, "hole_barrier_ev": 2.354, "r2scan_gap_at_one_k_point_ev": 0.983}, "mean_of_all_stacks": {"electron_barrier_ev": 2.36, "hole_barrier_ev": 2.265, "percent_with_a_gap": 100.0}, "partly_crystallised": false, "strongest_bragg_peak_of_the_cations": 0.217, "mean_atom_of_the_channel_faces": {"bonds_to_insulator_anions": 2.0, "bonds_to_insulator_cations": 0.0, "bonds_along_the_face": 0.0, "share_with_under_four_bonds": 0.0}, "largest_force_left_ev_angstrom": 0.463, "quench_ps": 13.8, "structure_from_learned_potential": {"lattice_angstrom": [[11.106, 0.0, 0.0], [0.0, 11.106, 0.0], [0.0, 0.0, 32.309]], "sites_fractional": [["Si", 0.0273, 0.0149, 0.4277], ["Ge", 0.2273, 0.2275, 0.43], ["Si", 0.9881, 0.4774, 0.4341], ["Ge", 0.2643, 0.7674, 0.4245], ["Si", 0.4745, 0.9838, 0.4332], ["Ge", 0.7775, 0.269, 0.4349], ["Si", 0.5417, 0.5066, 0.4294], ["Ge", 0.7351, 0.7363, 0.4319], ["Si", 0.117, 0.3726, 0.3878], ["Ge", 0.3807, 0.1242, 0.3876], ["Si", 0.1258, 0.8812, 0.3829], ["Ge", 0.3895, 0.6169, 0.388], ["Si", 0.6367, 0.3709, 0.3863], ["Ge", 0.885, 0.1262, 0.3888], ["Si", 0.6178, 0.8783, 0.3904], ["Ge", 0.8872, 0.6247, 0.3906], ["Si", 0.0019, 0.2501, 0.3435], ["Ge", 0.2522, 0.0053, 0.3422], ["Si", 0.0029, 0.7497, 0.3444], ["Ge", 0.2474, 0.4988, 0.3456], ["Si", 0.5052, 0.2508, 0.345], ["Ge", 0.747, 0.0022, 0.3468], ["Si", 0.5053, 0.7511, 0.3447], ["Ge", 0.7545, 0.5051, 0.3445], ["Si", 0.1223, 0.125, 0.3008], ["Ge", 0.3778, 0.375, 0.3008], ["Si", 0.1223, 0.625, 0.3008], ["Ge", 0.3778, 0.875, 0.3008], ["Si", 0.6223, 0.125, 0.3008], ["Ge", 0.8778, 0.375, 0.3008], ["Si", 0.6223, 0.625, 0.3008], ["Ge", 0.8778, 0.875, 0.3008], ["Si", 0.0027, 0.0, 0.2578], ["Ge", 0.2472, 0.25, 0.2578], ["Si", 0.0027, 0.5, 0.2578], ["Ge", 0.2472, 0.75, 0.2578], ["Si", 0.5027, 0.0, 0.2578], ["Ge", 0.7472, 0.25, 0.2578], ["Si", 0.5027, 0.5, 0.2578], ["Ge", 0.7472, 0.75, 0.2578], ["Si", 0.1223, 0.375, 0.2148], ["Ge", 0.3778, 0.125, 0.2148], ["Si", 0.1223, 0.875, 0.2148], ["Ge", 0.3778, 0.625, 0.2148], ["Si", 0.6223, 0.375, 0.2148], ["Ge", 0.8778, 0.125, 0.2148], ["Si", 0.6223, 0.875, 0.2148], ["Ge", 0.8778, 0.625, 0.2148], ["Si", 0.0027, 0.25, 0.1719], ["Ge", 0.2472, 0.0, 0.1719], ["Si", 0.0027, 0.75, 0.1719], ["Ge", 0.2472, 0.5, 0.1719], ["Si", 0.5027, 0.25, 0.1719], ["Ge", 0.7472, 0.0, 0.1719], ["Si", 0.5027, 0.75, 0.1719], ["Ge", 0.7472, 0.5, 0.1719], ["Si", 0.1223, 0.125, 0.1289], ["Ge", 0.3778, 0.375, 0.1289], ["Si", 0.1223, 0.625, 0.1289], ["Ge", 0.3778, 0.875, 0.1289], ["Si", 0.6223, 0.125, 0.1289], ["Ge", 0.8778, 0.375, 0.1289], ["Si", 0.6223, 0.625, 0.1289], ["Ge", 0.8778, 0.875, 0.1289], ["Si", 0.0078, 0.9954, 0.085], ["Ge", 0.2461, 0.2496, 0.0856], ["Si", 0.0025, 0.501, 0.084], ["Ge", 0.2447, 0.7523, 0.0836], ["Si", 0.5016, 0.0032, 0.0847], ["Ge", 0.7483, 0.2477, 0.0841], ["Si", 0.5048, 0.5004, 0.0883], ["Ge", 0.7519, 0.7447, 0.087], ["Si", 0.1246, 0.3764, 0.0415], ["Ge", 0.3726, 0.1257, 0.0405], ["Si", 0.1177, 0.8711, 0.0366], ["Ge", 0.3907, 0.6306, 0.0463], ["Si", 0.6166, 0.378, 0.0439], ["Ge", 0.8911, 0.1256, 0.0427], ["Si", 0.6311, 0.8743, 0.0463], ["Ge", 0.8764, 0.6242, 0.0401], ["Si", 0.0233, 0.2374, 0.9982], ["Ge", 0.2263, 0.0212, 0.9927], ["Si", 0.9786, 0.7561, 0.9937], ["Ge", 0.279, 0.491, 0.0043], ["Si", 0.4765, 0.2771, 0.0017], ["Ge", 0.78, 0.9724, 0.0035], ["Si", 0.5278, 0.7411, 0.0039], ["Ge", 0.7201, 0.5194, 0.9987], ["O", 0.4308, 0.126, 0.8834], ["Al", 0.7569, 0.1983, 0.7457], ["La", 0.2886, 0.5172, 0.4855], ["O", 0.0425, 0.9536, 0.6691], ["O", 0.389, 0.6963, 0.6357], ["O", 0.468, 0.3769, 0.7412], ["O", 0.7993, 0.006, 0.5252], ["La", 0.5119, 0.0105, 0.9335], ["O", 0.7655, 0.7759, 0.4842], ["O", 0.5961, 0.3184, 0.8871], ["O", 0.8502, 0.5516, 0.5632], ["O", 0.7681, 0.3525, 0.7359], ["O", 0.2811, 0.9875, 0.9425], ["O", 0.4103, 0.0718, 0.7912], ["O", 0.4526, 0.9053, 0.5736], ["O", 0.1371, 0.0723, 0.7642], ["La", 0.7491, 0.2499, 0.9322], ["La", 0.2134, 0.9654, 0.7077], ["O", 0.4419, 0.8662, 0.8746], ["Al", 0.8244, 0.6521, 0.6044], ["O", 0.1974, 0.7604, 0.5672], ["La", 0.8762, 0.4075, 0.7985], ["La", 0.6636, 0.9345, 0.5807], ["O", 0.1217, 0.1425, 0.9785], ["O", 0.3027, 0.9471, 0.6414], ["O", 0.1854, 0.7048, 0.8887], ["O", 0.1988, 0.4611, 0.5475], ["Al", 0.4363, 0.9148, 0.7754], ["O", 0.0186, 0.6778, 0.954], ["Al", 0.4582, 0.1134, 0.7396], ["O", 0.8876, 0.3531, 0.6604], ["O", 0.846, 0.1032, 0.7164], ["O", 0.5781, 0.1543, 0.645], ["O", 0.6446, 0.4493, 0.6841], ["La", 0.0641, 0.7169, 0.8249], ["Al", 0.3589, 0.3401, 0.7046], ["O", 0.3797, 0.3752, 0.9809], ["O", 0.9665, 0.8173, 0.5372], ["La", 0.9395, 0.745, 0.6919], ["O", 0.3868, 0.3368, 0.8252], ["O", 0.7931, 0.5977, 0.6543], ["O", 0.9597, 0.7286, 0.6173], ["La", 0.2573, 0.0038, 0.8686], ["O", 0.3497, 0.1764, 0.708], ["O", 0.6084, 0.5904, 0.7508], ["O", 0.6392, 0.4143, 0.8024], ["La", 0.4342, 0.5199, 0.7993], ["O", 0.9457, 0.2985, 0.9625], ["O", 0.461, 0.9602, 0.7235], ["La", 0.2185, 0.2526, 0.7878], ["O", 0.9555, 0.9336, 0.4594], ["O", 0.3002, 0.8369, 0.7728], ["O", 0.9457, 0.8229, 0.7703], ["O", 0.1906, 0.0286, 0.5488], ["La", 0.5858, 0.2012, 0.8287], ["O", 0.223, 0.6083, 0.7903], ["Al", 0.4164, 0.8498, 0.6232], ["O", 0.5006, 0.0485, 0.4765], ["O", 0.6067, 0.1547, 0.743], ["La", 0.0395, 0.6241, 0.5431], ["O", 0.8863, 0.121, 0.8968], ["La", 0.6407, 0.5901, 0.5305], ["La", 0.9333, 0.1324, 0.6471], ["Al", 0.2643, 0.6983, 0.7491], ["O", 0.7355, 0.7939, 0.7117], ["O", 0.8875, 0.6079, 0.8251], ["O", 0.3565, 0.2568, 0.5635], ["La", 0.4984, 0.2408, 0.5098], ["O", 0.6305, 0.613, 0.4479], ["O", 0.3699, 0.6278, 0.7159], ["La", 0.9564, 0.0365, 0.7908], ["O", 0.213, 0.3711, 0.724], ["O", 0.7287, 0.2351, 0.4863], ["O", 0.8804, 0.3879, 0.4491], ["O", 0.3617, 0.3602, 0.6511], ["La", 0.5885, 0.6615, 0.6805], ["O", 0.1289, 0.4578, 0.9021], ["Al", 0.2757, 0.6546, 0.6714], ["La", 0.0273, 0.285, 0.8881], ["La", 0.3771, 0.3258, 0.8958], ["O", 0.1312, 0.2165, 0.6218], ["O", 0.5601, 0.8613, 0.6461], ["O", 0.8845, 0.8627, 0.9767], ["La", 0.3122, 0.8714, 0.5227], ["O", 0.1212, 0.1118, 0.4492], ["O", 0.2547, 0.5833, 0.96], ["Al", 0.6207, 0.428, 0.7414], ["O", 0.8639, 0.2165, 0.5742], ["Al", 0.5875, 0.8635, 0.8511], ["O", 0.6296, 0.1627, 0.558], ["O", 0.3743, 0.8786, 0.4442], ["Al", 0.8106, 0.4659, 0.6902], ["O", 0.7904, 0.1794, 0.7981], ["O", 0.5725, 0.4327, 0.5721], ["O", 0.7215, 0.0235, 0.9556], ["La", 0.6919, 0.5192, 0.878], ["O", 0.739, 0.4633, 0.9485], ["O", 0.541, 0.2107, 0.9635], ["La", 0.7534, 0.7194, 0.7813], ["O", 0.4242, 0.6106, 0.531], ["O", 0.2224, 0.721, 0.4748], ["Al", 0.7744, 0.1593, 0.5337], ["Al", 0.8734, 0.8854, 0.5018], ["O", 0.2068, 0.1939, 0.8651], ["O", 0.0612, 0.526, 0.4732], ["La", 0.6654, 0.9872, 0.6892], ["La", 0.3801, 0.1529, 0.6256], ["O", 0.5651, 0.8539, 0.7972], ["La", 0.1063, 0.3881, 0.6633], ["O", 0.6572, 0.9958, 0.8703], ["O", 0.03, 0.2778, 0.8104], ["O", 0.6886, 0.7455, 0.861], ["La", 0.1547, 0.2296, 0.5454], ["O", 0.0272, 0.9238, 0.8505], ["O", 0.2741, 0.2845, 0.4789], ["O", 0.615, 0.6384, 0.9833], ["O", 0.7981, 0.9889, 0.6317], ["O", 0.4688, 0.8133, 0.9657], ["La", 0.8511, 0.9329, 0.898], ["La", 0.6864, 0.3125, 0.6141], ["La", 0.3849, 0.6928, 0.9102], ["O", 0.4936, 0.4349, 0.4697], ["O", 0.8943, 0.5552, 0.7274], ["O", 0.4679, 0.5417, 0.8725], ["O", 0.6928, 0.723, 0.5841], ["O", 0.1745, 0.7409, 0.7044], ["La", 0.3632, 0.4978, 0.591], ["Al", 0.1291, 0.598, 0.9253], ["O", 0.1927, 0.5553, 0.6416], ["La", 0.077, 0.8989, 0.5949], ["O", 0.8394, 0.3756, 0.8711]]}, "structure_after_r2scan": {"lattice_angstrom": [[11.106, 0.0, 0.0], [0.0, 11.106, 0.0], [0.0, 0.0, 32.309]], "sites_fractional": [["Si", 0.0219, 0.0138, 0.4268], ["Ge", 0.2227, 0.2263, 0.4297], ["Si", 0.9835, 0.4772, 0.4309], ["Ge", 0.2649, 0.7689, 0.4236], ["Si", 0.4711, 0.9854, 0.4345], ["Ge", 0.7744, 0.2684, 0.4318], ["Si", 0.5343, 0.5056, 0.4283], ["Ge", 0.73, 0.7325, 0.4299], ["Si", 0.1155, 0.3702, 0.3867], ["Ge", 0.3777, 0.1244, 0.3882], ["Si", 0.1242, 0.8794, 0.3832], ["Ge", 0.3859, 0.6181, 0.3875], ["Si", 0.6315, 0.3697, 0.3857], ["Ge", 0.8822, 0.1256, 0.3873], ["Si", 0.6148, 0.8786, 0.391], ["Ge", 0.8831, 0.626, 0.3892], ["Si", 0.0002, 0.2487, 0.3425], ["Ge", 0.2508, 0.0038, 0.3423], ["Si", 0.0019, 0.7495, 0.3437], ["Ge", 0.2465, 0.4977, 0.345], ["Si", 0.5023, 0.249, 0.3444], ["Ge", 0.7451, 0.9997, 0.3461], ["Si", 0.504, 0.7511, 0.3445], ["Ge", 0.7521, 0.5029, 0.3439], ["Si", 0.1223, 0.125, 0.3008], ["Ge", 0.3778, 0.375, 0.3008], ["Si", 0.1223, 0.625, 0.3008], ["Ge", 0.3778, 0.875, 0.3008], ["Si", 0.6223, 0.125, 0.3008], ["Ge", 0.8778, 0.375, 0.3008], ["Si", 0.6223, 0.625, 0.3008], ["Ge", 0.8778, 0.875, 0.3008], ["Si", 0.0027, 0.0, 0.2578], ["Ge", 0.2472, 0.25, 0.2578], ["Si", 0.0027, 0.5, 0.2578], ["Ge", 0.2472, 0.75, 0.2578], ["Si", 0.5027, 0.0, 0.2578], ["Ge", 0.7472, 0.25, 0.2578], ["Si", 0.5027, 0.5, 0.2578], ["Ge", 0.7472, 0.75, 0.2578], ["Si", 0.1223, 0.375, 0.2148], ["Ge", 0.3778, 0.125, 0.2148], ["Si", 0.1223, 0.875, 0.2148], ["Ge", 0.3778, 0.625, 0.2148], ["Si", 0.6223, 0.375, 0.2148], ["Ge", 0.8778, 0.125, 0.2148], ["Si", 0.6223, 0.875, 0.2148], ["Ge", 0.8778, 0.625, 0.2148], ["Si", 0.0027, 0.25, 0.1719], ["Ge", 0.2472, 0.0, 0.1719], ["Si", 0.0027, 0.75, 0.1719], ["Ge", 0.2472, 0.5, 0.1719], ["Si", 0.5027, 0.25, 0.1719], ["Ge", 0.7472, 0.0, 0.1719], ["Si", 0.5027, 0.75, 0.1719], ["Ge", 0.7472, 0.5, 0.1719], ["Si", 0.1223, 0.125, 0.1289], ["Ge", 0.3778, 0.375, 0.1289], ["Si", 0.1223, 0.625, 0.1289], ["Ge", 0.3778, 0.875, 0.1289], ["Si", 0.6223, 0.125, 0.1289], ["Ge", 0.8778, 0.375, 0.1289], ["Si", 0.6223, 0.625, 0.1289], ["Ge", 0.8778, 0.875, 0.1289], ["Si", 0.0045, 0.9985, 0.0859], ["Ge", 0.2453, 0.2508, 0.0861], ["Si", 0.0006, 0.5021, 0.0845], ["Ge", 0.2443, 0.7526, 0.0844], ["Si", 0.5002, 0.0035, 0.0857], ["Ge", 0.7459, 0.2502, 0.0849], ["Si", 0.5021, 0.5019, 0.0876], ["Ge", 0.7512, 0.7446, 0.0872], ["Si", 0.1206, 0.3758, 0.0422], ["Ge", 0.3731, 0.1262, 0.0417], ["Si", 0.1166, 0.8743, 0.0389], ["Ge", 0.3847, 0.6304, 0.0448], ["Si", 0.6155, 0.3779, 0.0434], ["Ge", 0.8863, 0.1289, 0.0438], ["Si", 0.6266, 0.874, 0.0473], ["Ge", 0.8742, 0.6227, 0.0398], ["Si", 0.0188, 0.2376, 0.999], ["Ge", 0.2241, 0.0232, 0.9963], ["Si", 0.9751, 0.7651, 0.997], ["Ge", 0.2716, 0.4879, 0.0035], ["Si", 0.4735, 0.2761, 0.002], ["Ge", 0.7729, 0.9782, 0.0059], ["Si", 0.5261, 0.7405, 0.0042], ["Ge", 0.7184, 0.5178, 0.9975], ["O", 0.4254, 0.1173, 0.8826], ["Al", 0.7526, 0.1951, 0.7399], ["La", 0.276, 0.5139, 0.4858], ["O", 0.0281, 0.9371, 0.6687], ["O", 0.3762, 0.6866, 0.6389], ["O", 0.4577, 0.3688, 0.7405], ["O", 0.7775, 0.999, 0.5223], ["La", 0.5067, 0.0091, 0.9339], ["O", 0.7629, 0.7691, 0.4817], ["O", 0.5905, 0.3098, 0.8848], ["O", 0.8277, 0.5552, 0.5599], ["O", 0.7639, 0.3524, 0.733], ["O", 0.2788, 0.9881, 0.9465], ["O", 0.4072, 0.0805, 0.7866], ["O", 0.4344, 0.8955, 0.5748], ["O", 0.1253, 0.0615, 0.7666], ["La", 0.745, 0.2492, 0.9299], ["La", 0.197, 0.9588, 0.7078], ["O", 0.4354, 0.8642, 0.8767], ["Al", 0.8018, 0.6542, 0.6015], ["O", 0.1808, 0.7481, 0.5677], ["La", 0.8674, 0.3929, 0.7971], ["La", 0.6409, 0.9487, 0.5789], ["O", 0.1196, 0.1424, 0.9815], ["O", 0.2861, 0.9308, 0.6427], ["O", 0.1896, 0.724, 0.8922], ["O", 0.1787, 0.4566, 0.5467], ["Al", 0.4296, 0.921, 0.7744], ["O", 0.0194, 0.6968, 0.956], ["Al", 0.4526, 0.112, 0.7337], ["O", 0.8438, 0.3371, 0.6498], ["O", 0.8381, 0.1062, 0.7081], ["O", 0.5457, 0.1218, 0.6374], ["O", 0.6272, 0.4443, 0.6845], ["La", 0.0462, 0.6997, 0.8304], ["Al", 0.351, 0.3347, 0.7019], ["O", 0.3732, 0.3718, 0.9825], ["O", 0.959, 0.8182, 0.5353], ["La", 0.9305, 0.7377, 0.6883], ["O", 0.3761, 0.3307, 0.8255], ["O", 0.7643, 0.5959, 0.6508], ["O", 0.9423, 0.7188, 0.6158], ["La", 0.2391, 0.9916, 0.874], ["O", 0.3345, 0.1712, 0.7054], ["O", 0.6048, 0.5823, 0.7532], ["O", 0.6296, 0.3951, 0.8001], ["La", 0.4193, 0.5115, 0.7973], ["O", 0.9462, 0.2984, 0.962], ["O", 0.4562, 0.956, 0.7219], ["La", 0.2174, 0.2393, 0.7871], ["O", 0.9459, 0.9385, 0.4591], ["O", 0.2954, 0.8408, 0.774], ["O", 0.9319, 0.8174, 0.7772], ["O", 0.1882, 0.0269, 0.5549], ["La", 0.5792, 0.1935, 0.8249], ["O", 0.2081, 0.6136, 0.7942], ["Al", 0.4049, 0.8396, 0.6248], ["O", 0.4985, 0.0523, 0.4773], ["O", 0.6012, 0.1559, 0.7352], ["La", 0.0187, 0.6195, 0.541], ["O", 0.8884, 0.1219, 0.8964], ["La", 0.6202, 0.5943, 0.5301], ["La", 0.9205, 0.1373, 0.6391], ["Al", 0.2524, 0.7022, 0.7529], ["O", 0.7305, 0.7877, 0.712], ["O", 0.8592, 0.5931, 0.8213], ["O", 0.3529, 0.2534, 0.5629], ["La", 0.4964, 0.246, 0.5122], ["O", 0.6267, 0.6098, 0.4458], ["O", 0.3589, 0.6257, 0.7212], ["La", 0.9501, 0.029, 0.7959], ["O", 0.2081, 0.3676, 0.7241], ["O", 0.7306, 0.2293, 0.4825], ["O", 0.8761, 0.3876, 0.4453], ["O", 0.3823, 0.3565, 0.6493], ["La", 0.5738, 0.6584, 0.6827], ["O", 0.0775, 0.4993, 0.892], ["Al", 0.2656, 0.647, 0.6759], ["La", 0.0253, 0.2975, 0.8875], ["La", 0.3825, 0.3145, 0.896], ["O", 0.1193, 0.2218, 0.6248], ["O", 0.5505, 0.8486, 0.6461], ["O", 0.8781, 0.8689, 0.9809], ["La", 0.2968, 0.8594, 0.5245], ["O", 0.117, 0.1099, 0.448], ["O", 0.243, 0.5605, 0.9553], ["Al", 0.6124, 0.4199, 0.7417], ["O", 0.917, 0.1902, 0.558], ["Al", 0.5791, 0.8648, 0.8527], ["O", 0.6511, 0.1816, 0.5583], ["O", 0.3704, 0.8807, 0.4452], ["Al", 0.7927, 0.4564, 0.6824], ["O", 0.7835, 0.1692, 0.7924], ["O", 0.5486, 0.4352, 0.5704], ["O", 0.7171, 0.0303, 0.9579], ["La", 0.6856, 0.5157, 0.8739], ["O", 0.7336, 0.4639, 0.9469], ["O", 0.5316, 0.2136, 0.9619], ["La", 0.737, 0.7293, 0.7833], ["O", 0.4033, 0.6159, 0.5305], ["O", 0.2138, 0.7186, 0.4719], ["Al", 0.7859, 0.1562, 0.5294], ["Al", 0.862, 0.8836, 0.5006], ["O", 0.1969, 0.1864, 0.8693], ["O", 0.0528, 0.5265, 0.4707], ["La", 0.6602, 0.98, 0.6857], ["La", 0.3373, 0.1391, 0.6226], ["O", 0.5589, 0.8674, 0.7987], ["La", 0.0714, 0.3978, 0.6718], ["O", 0.655, 0.9919, 0.873], ["O", 0.0276, 0.2739, 0.8111], ["O", 0.6732, 0.7408, 0.8612], ["La", 0.1298, 0.2265, 0.5448], ["O", 0.0204, 0.9126, 0.8557], ["O", 0.2667, 0.2839, 0.4782], ["O", 0.6153, 0.6392, 0.9844], ["O", 0.7869, 0.9893, 0.6265], ["O", 0.4669, 0.8103, 0.9657], ["La", 0.8484, 0.9354, 0.9015], ["La", 0.6245, 0.3088, 0.6201], ["La", 0.3859, 0.6871, 0.91], ["O", 0.486, 0.4364, 0.4692], ["O", 0.9236, 0.5213, 0.7075], ["O", 0.464, 0.5373, 0.8706], ["O", 0.6796, 0.7343, 0.5793], ["O", 0.1631, 0.7361, 0.7076], ["La", 0.3401, 0.4956, 0.5918], ["Al", 0.1196, 0.6143, 0.9246], ["O", 0.1829, 0.5447, 0.6474], ["La", 0.062, 0.8925, 0.5952], ["O", 0.8286, 0.3631, 0.8688]]}, "definitions": "The barrier for holes is the channel's valence edge less the insulator's, and that for electrons is the insulator's conduction edge less the channel's. By our own rule, the glass's valence edge passes over one filled level for every 20 anions, which in oxides usually puts it 0.2 to 0.7 eV under the highest, and with nitrogen can put it further. Its conduction edge passes over up to as many empty levels that are spread over fewer than ten atoms.", "run_times": ["r²SCAN and HSE06 on the channel's crystal in our DFT code (8 atoms): 40 s on 16 vCPUs (AMD EPYC).", "melt, quench and vibrations of the glass with PET-MAD, 6 runs (100 atoms): 1,392 to 1,941 s each on 4 vCPUs (AMD EPYC).", "r²SCAN relaxation of the glass in our DFT code, 6 runs (100 atoms): 110 to 1,092 s each on 16 vCPUs (AMD EPYC, Intel Xeon).", "levels of the glass in our DFT code, once with HSE06 and twice with dielectric-dependent PBE0, 6 runs (100 atoms): 223 to 820 s each on 16 vCPUs (AMD EPYC, Intel Xeon).", "melt and quench of the insulator on the channel with PET-MAD, 10 runs (219 atoms): 545 to 1,950 s each on 16 vCPUs (AMD EPYC, Intel Xeon).", "r²SCAN relaxation of the stack in our DFT code, 10 runs (219 atoms): 144 to 429 s each on 16 vCPUs (AMD EPYC, Intel Xeon)."]}